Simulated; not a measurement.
{"formula": "Ce4Fe3B6", "space_group": "R-3m", "property": "relaxed structure and formation energy", "method": {"name": "r²SCAN", "program": "dft", "known_error": "On magnetic metals in our tests, it missed measured formation enthalpies by 0.08 eV per atom and volumes by 2% on average."}, "notes": ["A learned potential took the relaxation's first steps, and DFT finished it. No distortion of lower symmetry was looked for, except any that an order of spins or orbitals brings, so the crystal may be unstable against one.", "The hull is built from a list of measured and predicted phases of these elements, in the same method. Most of those were relaxed by a learned potential and then loosely by DFT, which in a few left the potential's cell as it was.", "In our tests the cohesive energies of 22 transition metals missed by 0.4 eV per atom on average, and a compound carries its elements' errors in proportion.", "The states at the Fermi level are averaged over about 0.1 eV.", "A label such as Ce1 counts that element's sites, in the structure's order.", "Our list of phases has no other structure of this formula, so none was compared.", "r²SCAN leaves the 4f electron of trivalent Ce at the Fermi level, which can make an insulator a metal. A partly filled 4f shell has several states in r²SCAN, and a calculation can end in one that is up to 0.1 eV per atom above the lowest. r²SCAN puts the magnetic metals Cr, Fe and Co too low in energy beside many of their compounds, so one that has been made can seem unstable, most of all where that element is among its competing phases. In our tests, the formation energies of CoSb, Co₂P, Zr₂Co, HfCo₂, FeGe, FeSi and Cr₃Si lay about 0.1 to 0.2 eV per atom above measured ones, but those of Pt's alloys with Cr or Fe (CrPt₃, FePt, FePt₃ and Fe₃Pt) lay about as far below.", "r²SCAN can give a metal moments that are too large, or that the real one lacks, and can choose the wrong order.", "The moment on Ce is the spin alone, without the orbital moment, which opposes the spin and is usually larger."], "values": {"formation_energy_eV_per_atom": -0.373, "energy_above_hull_meV_per_atom": 18, "cohesive_energy_eV_per_atom": 5.53, "band_gap_eV": 0.0, "states_at_fermi_level_per_eV_per_atom": 0.64, "unenhanced_sommerfeld_coefficient_mJ_per_K2_per_mol_of_atoms": 1.51, "density_g_per_cm3": 7.34, "volume_Å3_per_atom": 13.8, "magnetic_order": "antiferromagnetic", "kind_of_order_is_decided_in_this_method": true, "net_moment_μB_per_formula_unit": 0.0, "dimensions_of_bonding": 3, "is_polar": false, "nearest_neighbours_Å": {"B–B": 1.75, "Fe–B": 2.15, "Fe–Fe": 2.5, "Ce–B": 2.72}, "neighbours": {"Ce1": "6 B at 2.72 Å, 4 Ce (3 at 3.04 and 1 at 3.32 Å) and 7 Fe (3 at 3.15, 1 at 3.31 and 3 at 3.46 Å)", "Ce2": "6 B at 2.72 Å, 4 Ce (3 at 3.04 and 1 at 3.32 Å) and 6 Fe (3 at 3.16 and 3 at 3.46 Å)", "Fe1": "2 Fe at 2.50 Å (180° apart) and 12 Ce at 3.46 Å", "Fe2": "6 B at 2.15 Å, 1 Fe at 2.50 Å and 7 Ce (3 at 3.15, 3 at 3.16 and 1 at 3.31 Å)", "B": "3 B (2 at 1.75 and 1 at 1.77 Å), 2 Fe at 2.15 Å and 4 Ce at 2.72 Å"}, "lowest_mixture_of_other_formulas": [{"formula": "Ce5Fe2B6", "space_group": "R-3m", "share_of_atoms": 0.714, "formation_energy_eV_per_atom": -0.393, "structure_is_from": "the Materials Project"}, {"formula": "CeB4", "space_group": "P4/mbm", "share_of_atoms": 0.165, "formation_energy_eV_per_atom": -0.666, "structure_is_from": "the Materials Project"}, {"formula": "Fe", "share_of_atoms": 0.121}], "energy_above_that_mixture_meV_per_atom": 18}, "structure": {"cell": {"a": 5.264, "c": 22.427}, "sites": [["Ce", "6c", 0, 0, 0.2591], ["Ce", "6c", 0, 0, 0.4071], ["Fe", "3a", 0, 0, 0], ["Fe", "6c", 0, 0, 0.1117], ["B", "18g", 0.3319, 0, 0.5]], "relaxed_in": "r²SCAN", "before_relaxation": {"source": "a calculated one from the Materials Project", "space_group": "R-3m", "cell": {"a": 5.264, "c": 21.619}, "sites": [["Ce", "6c", 0, 0, 0.2629], ["Ce", "6c", 0, 0, 0.4036], ["Fe", "3a", 0, 0, 0], ["Fe", "6c", 0, 0, 0.114], ["B", "18g", 0.331, 0, 0.5]]}}, "notes_on_the_results": {"notes": ["The formation energy is relative to fcc Ce, ferromagnetic bcc Fe and α-rhombohedral B.", "The relaxed crystal is itself among the listed phases, one from the Materials Project, and the Materials Project or the COD lists a sample in its space group."]}, "run_times": {"relaxation_and_ground_state": ["r²SCAN single point, 43 runs (13 atoms): from 33 s (256 k-points, light settings) to 8.1 min (256 k-points, spin-polarised, light settings) on 4 vCPUs (AMD EPYC), summing to 3.3 h.", "r²SCAN single point, 24 runs (spin-polarised): from 36 s to 5.2 min (both of those: 26 atoms, 128 k-points, light settings) on 16 vCPUs (AMD EPYC), summing to 40 min.", "r²SCAN relaxation, 3 runs (spin-polarised): from 1.8 min (13 atoms, 245 k-points, 9 steps) to 11 min (13 atoms, 196 k-points, 9 steps) on 16 vCPUs (AMD EPYC), summing to 15 min.", "r²SCAN relaxation, with its SCF unconverged (13 atoms, 196 k-points, spin-polarised, 1 step): 4.2 min on 16 vCPUs (AMD EPYC).", "r²SCAN single point with band energies (26 atoms, 392 k-points, bands at 94 k-points, spin-polarised): 2.5 min on 16 vCPUs (AMD EPYC).", "Together these used 30 vCPU-hours."]}}